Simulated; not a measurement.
{"formula": "Y3SbTe2", "space_group": "P-3m1", "property": "Bader charges", "method": {"name": "r²SCAN+rVV10, with Bader's analysis of the density", "program": "our DFT code", "known_error": "In our tests on over 100 crystals, our DFT code's and VASP's mean charges of an element differed by 0.01 e in the median, and by about 0.3 e at most, in perchlorates, where our DFT code's match a calculation with all the electrons."}, "notes": ["A Bader charge is not an oxidation state: in a salt it's usually smaller, and in an alloy it also counts how the atoms share the space.", "Our own script averages the atoms' charges, and gives any maximum of the density on a bond between two like atoms of a non-metal or metalloid to those atoms.", "Electrons between the atoms, as in an electride, count as an atom's unless the density has a maximum there.", "The values leave out spin–orbit coupling."], "values": {"mean_charges_e": {"Y": 1.67, "Sb": -1.88, "Te": -1.57}, "mean_basin_volumes_Å3": {"Y": 17.1, "Sb": 41.4, "Te": 41.1}}, "structure": {"cell": {"a": 4.354, "c": 10.658}, "sites": [["Y", "1a", 0, 0, 0], ["Y", "2d", "1/3", "2/3", 0.34], ["Sb", "1b", 0, 0, 0.5], ["Te", "2d", "1/3", "2/3", 0.833]], "relaxed_in": "r²SCAN+rVV10", "starting_structure": "a calculated one from the Open Quantum Materials Database"}, "ground_state": {"method": "r²SCAN+rVV10", "program": "our DFT code", "energy_above_hull_meV_per_atom": 14, "magnetic_order": "none"}, "notes_on_the_results": {"notes": ["The remaining notes are on the crystal's structure and ground state.", "Another structure of this formula, one from Alexandria in space group Immm, lies 9 meV per atom below the crystal."]}, "run_times": {"this_property": ["Our DFT code, r²SCAN+rVV10 single point with Bader charges (6 atoms, 605 k-points): 17 s on 4 vCPUs (Intel Xeon)."]}}